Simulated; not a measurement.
{"material": "Pm-3m LaPb₃(100) on Fd-3m HfW₂(100)", "family": "joints between two conductors", "design": {"substrate": "HfW2", "film": "LaPb3", "fit": 1}, "method": "One abrupt interface between two stoichiometric slabs in vacuum, at 0 K, with the film strained to the substrate. Indices are on the axes of each space group's standard setting. Each crystal was relaxed beforehand in r²SCAN+rVV10 in VASP. The learned potential PET-MAD ranked its faces and endings, and with D3 chose the arrangement, and but for magnetic metals and some other magnets set the film's thinning and inner displacements and each slab's far face, which DFT holds as they are. r²SCAN+rVV10 in our DFT code (PAW, 480 eV, dipole correction) relaxed up to 6 Å on each side of the interface, and the same atoms of each slab alone, for up to three pairs of endings. The values are those of the pair with the highest work of separation less the cost of its two cuts, which is the potential's less what the bare slabs gain in DFT.", "check_against_measurements": {"summary": "The works were compared with published values for 30 pairs. The 6 pairs of solid elements, whose values rest on estimated surface energies, were 0.27 J/m² off (root mean square), but the 24 of a metal on a carbide, nitride or boride, mostly measured as liquid drops and then raised by 28% (the median by which the solid metals' calculated surface energies exceed their liquids' measured surface tensions), were 1.3 J/m² too high on average, and their differences hardly beat predicting none (1.15 against 1.26 J/m²). The work functions of 41 faces, nearly all of elements, were 0.31 eV off, and 0.11 eV too low on average. Works between other compounds, and the distance, are unchecked. About a fifth of the library was added after this comparison: most of its magnets, ordered alloys and semimetals, every crystal of over 24 atoms, and those with Pr, Nd or a noble gas.", "properties": {"work of separation": {"bar": "missed, with an error in a change of 1.18 J/m², against a bar of 0.45 and 1.44 for predicting no change", "least_change_taken_as_resolved": "1.45 J/m²"}, "contact potential": {"bar": "missed, with an error in a change of 0.41 eV, against a bar of 0.30 and 0.82 for predicting no change", "least_change_taken_as_resolved": "0.45 eV"}}}, "warnings": ["Nothing tests how far the two crystals would react in time, or whether this interface could be grown. Other faces, endings or oxygen contents can give very different values."], "caution": "Some of these results are doubtful; see the notes after them.", "substrate": {"formula": "HfW2", "space_group": "Fd-3m", "lattice_lengths_A": [7.558, 7.558, 7.558], "face": "(100)", "cells_in_the_ending": 1, "outer_planes_before_relaxing": "W₂, Hf at 0.9 Å, W₂ at 1.9 Å, Hf at 2.8 Å", "on_the_relaxed_bare_face": "each element's outermost atom lies at a depth of 0.0 Å for W and 0.8 Å for Hf", "bare_work_function_eV": 4.16}, "film": {"formula": "LaPb3", "space_group": "Pm-3m", "lattice_lengths_A": [4.921, 4.921, 4.921], "face": "(100)", "cells_in_the_ending": 1, "outer_planes_before_relaxing": "LaPb, Pb₂ at 2.5 Å", "on_the_relaxed_bare_face": "each element's outermost atom lies at a depth of 0.0 Å for Pb and 0.4 Å for La", "note": "The lattice lengths are the unstrained crystal's, and the bare levels the strained film's.", "bare_work_function_eV": 3.42}, "fit": "5 cells of LaPb₃(100) on 4 of HfW₂(100), with [02-1] along [011], in 114.3 Å² and 144 atoms; the film is strained by −2.9% and −2.9% in the plane and +4.2% along its normal", "values": {"work_of_separation_J_per_m2": 2.75, "shortest_distance_across_A": 2.79, "contact_potential_eV": -0.74}, "standard_errors": {"work_of_separation_J_per_m2": 0.05, "contact_potential_eV": 0.47, "shortest_distance_across_A": 0.05}, "definitions": {"work_of_separation_J_per_m2": "The energy to part the interface into two relaxed slabs, with the film still strained.", "shortest_distance_across_A": "The shortest distance between an atom of the substrate and one of the film.", "contact_potential_eV": "The film's work function less the substrate's, on the bare faces that join.", "standard_errors": "Rough allowances for tied endings, a field in a slab, charge in r²SCAN's bands or a semimetal's gap on the k-mesh. They aren't statistical, and leave out the method's own error."}, "search": ["the learned potential PET-MAD, with D3's dispersion, relaxed 32 placings of 4 pairs of endings, and has a work of separation of 2.63 J/m² for this one", "HfW₂ ends, before relaxing and in one cell of its face, in W₂, Hf at 0.9 Å, W₂ at 1.9 Å, Hf at 2.8 Å", "LaPb₃ ends, before relaxing and in one cell of its face, in LaPb, Pb₂ at 2.5 Å"], "other_endings": ["in the same DFT with HfW₂ ending in Hf, W₂ at 0.9 Å, Hf at 1.9 Å, W₂ at 2.8 Å and LaPb₃ ending in Pb₂, LaPb at 2.5 Å, which ranks 0.05 J/m² behind: contact potential +0.20 eV and work of separation 2.72 J/m², with a bare work function of 3.91 eV for HfW₂, a bare work function of 4.11 eV for LaPb₃ and Pb–W nearest across (its joined cell's furthest atom, of Pb, moved 1.29 Å; less sure, for a rearranged joined cell)", "in the same DFT with LaPb₃ ending in Pb₂, LaPb at 2.5 Å, which ranks 0.13 J/m² behind: contact potential −0.05 eV and work of separation 2.65 J/m², with a bare work function of 4.11 eV for LaPb₃ and Pb–W nearest across (its joined cell's furthest atom, of Pb, moved 1.78 Å; less sure, for a rearranged joined cell and the start of a reaction or of mixing)", "another pair of endings ties with the first, in this ranking or in the potential's alone, so its values could have come first"], "bonding": "shortest distance across 2.79 Å (Pb–W, the film's atom first); contacts within 1.17 times their covalent radii and 0.7 Å of both atoms' shortest: Pb–W 15.8 per nm² at 2.79–3.34 Å, La–W 7.0 per nm² at 3.02–3.42 Å, Pb–Hf 3.5 per nm² at 3.13–3.42 Å, La–Hf 1.8 per nm² at 3.54 Å", "structure": {"cell_A": [[10.689, 0.0, 0.0], [0.0, 10.689, 0.0], [0.0, 0.0, 40.96]], "symbols": "Hf W W Hf W W Hf W W Hf W W Hf W W Hf W W Hf W W Hf W W Hf W W Hf W W Hf W W Hf W W Hf W W Hf W W Hf W W Hf W W Hf W W Hf W W Hf W W Hf W W Hf W W Hf W W Hf W W Hf W W Hf W W Hf W W Hf W W Hf W W Pb Pb La Pb Pb Pb La Pb Pb Pb La Pb Pb Pb La Pb Pb Pb La Pb Pb Pb La Pb Pb Pb La Pb Pb Pb La Pb Pb Pb La Pb Pb Pb La Pb Pb Pb La Pb Pb Pb La Pb Pb Pb La Pb Pb Pb La Pb Pb Pb La Pb", "substrate_atoms": 84, "positions_from_the_learned_potential_A": [[0.01, 2.67, 6.76], [2.68, 1.33, 7.48], [2.68, 4.02, 7.48], [0.01, 10.69, 8.42], [1.34, 2.67, 9.35], [4.01, 2.67, 9.35], [2.67, 10.69, 10.28], [0.0, 4.01, 11.23], [0.0, 1.33, 11.24], [2.67, 2.67, 12.18], [4.01, 0.0, 13.13], [1.34, 0.0, 13.13], [10.69, 2.67, 14.07], [2.67, 1.32, 15.02], [2.67, 4.01, 15.01], [0.0, 0.0, 15.97], [1.34, 2.67, 16.89], [4.01, 2.66, 16.9], [2.64, 10.68, 17.87], [0.02, 4.08, 18.74], [10.67, 1.26, 18.74], [0.01, 8.02, 6.76], [2.68, 6.67, 7.48], [2.68, 9.37, 7.48], [0.01, 5.34, 8.42], [1.34, 8.02, 9.35], [4.01, 8.02, 9.35], [2.67, 5.34, 10.28], [0.0, 9.36, 11.23], [0.0, 6.68, 11.24], [2.67, 8.02, 12.18], [4.01, 5.34, 13.13], [1.34, 5.34, 13.13], [10.69, 8.02, 14.1], [2.66, 6.69, 15.02], [2.66, 9.35, 15.04], [10.68, 5.34, 15.97], [1.32, 8.01, 16.98], [3.97, 8.02, 16.9], [2.67, 5.34, 17.73], [10.65, 9.46, 18.79], [0.03, 6.57, 18.79], [5.36, 2.67, 6.76], [8.02, 1.33, 7.48], [8.03, 4.02, 7.48], [5.35, 10.69, 8.42], [6.68, 2.67, 9.35], [9.36, 2.67, 9.35], [8.02, 10.69, 10.28], [5.35, 4.01, 11.23], [5.35, 1.33, 11.24], [8.02, 2.67, 12.18], [9.35, 0.0, 13.13], [6.68, 0.0, 13.13], [5.34, 2.67, 14.07], [8.02, 1.34, 15.01], [8.02, 4.02, 15.02], [5.34, 0.01, 15.96], [6.68, 2.69, 16.9], [9.35, 2.68, 16.89], [8.02, 0.0, 17.74], [5.32, 4.1, 18.73], [5.37, 1.25, 18.73], [5.36, 8.02, 6.76], [8.02, 6.67, 7.48], [8.03, 9.37, 7.48], [5.35, 5.34, 8.42], [6.68, 8.02, 9.35], [9.36, 8.02, 9.35], [8.02, 5.34, 10.28], [5.35, 9.36, 11.23], [5.35, 6.68, 11.24], [8.02, 8.02, 12.18], [9.35, 5.34, 13.13], [6.68, 5.34, 13.13], [5.34, 8.02, 14.08], [8.03, 6.68, 15.04], [8.02, 9.35, 15.02], [5.35, 5.33, 15.96], [6.72, 8.02, 16.9], [9.37, 8.03, 16.98], [8.05, 5.35, 17.87], [5.3, 9.37, 18.68], [5.39, 6.66, 18.68], [6.41, 0.53, 34.2], [3.2, 1.59, 34.19], [5.34, 2.66, 31.31], [4.27, 10.14, 31.88], [6.41, 0.52, 28.91], [3.2, 1.59, 28.91], [5.34, 2.66, 26.34], [4.27, 10.14, 26.34], [6.46, 0.38, 23.76], [3.17, 1.64, 23.96], [5.34, 2.66, 21.71], [4.17, 10.28, 21.07], [8.55, 6.94, 34.2], [5.34, 8.0, 34.19], [7.47, 9.07, 31.31], [6.41, 5.87, 31.88], [8.55, 6.94, 28.91], [5.34, 8.01, 28.91], [7.48, 9.08, 26.34], [6.41, 5.87, 26.34], [8.51, 7.01, 23.79], [5.35, 8.01, 23.51], [7.57, 8.94, 20.68], [6.51, 5.74, 21.07], [2.14, 9.08, 34.2], [9.62, 10.14, 34.19], [1.06, 0.52, 31.31], [10.69, 8.01, 31.88], [2.14, 9.08, 28.91], [9.62, 10.14, 28.91], [1.07, 0.52, 26.34], [10.69, 8.01, 26.34], [2.18, 9.0, 23.79], [9.49, 10.18, 23.76], [1.05, 0.55, 21.55], [10.69, 8.01, 21.35], [4.27, 4.8, 34.2], [1.06, 5.87, 34.19], [3.2, 6.94, 31.31], [2.14, 3.73, 31.88], [4.27, 4.8, 28.91], [1.07, 5.87, 28.91], [3.2, 6.94, 26.34], [2.14, 3.73, 26.34], [4.24, 4.94, 23.77], [1.2, 5.83, 23.76], [3.12, 7.07, 20.7], [2.63, 2.88, 19.71], [10.69, 2.67, 34.2], [7.48, 3.73, 34.19], [9.61, 4.8, 31.31], [8.55, 1.59, 31.88], [10.69, 2.66, 28.91], [7.48, 3.73, 28.91], [9.62, 4.8, 26.34], [8.55, 1.59, 26.34], [0.0, 2.66, 23.92], [7.52, 3.67, 23.96], [9.64, 4.77, 21.56], [8.05, 2.47, 19.71]], "relaxed_positions_A": [[0.01, 2.67, 6.76], [2.68, 1.33, 7.48], [2.68, 4.02, 7.48], [0.01, 10.69, 8.42], [1.34, 2.67, 9.35], [4.01, 2.67, 9.35], [2.67, 10.69, 10.28], [0.0, 4.01, 11.23], [0.0, 1.33, 11.24], [2.67, 2.67, 12.18], [4.01, 0.0, 13.13], [1.34, 0.0, 13.13], [10.69, 2.67, 14.07], [2.67, 1.33, 15.02], [2.67, 4.01, 15.01], [0.0, 0.0, 15.95], [1.33, 2.67, 16.9], [4.02, 2.66, 16.91], [2.66, 10.69, 17.85], [-0.01, 4.04, 18.77], [10.7, 1.31, 18.77], [0.01, 8.02, 6.76], [2.68, 6.67, 7.48], [2.68, 9.37, 7.48], [0.01, 5.34, 8.42], [1.34, 8.02, 9.35], [4.01, 8.02, 9.35], [2.67, 5.34, 10.28], [0.0, 9.36, 11.23], [0.0, 6.68, 11.24], [2.67, 8.02, 12.18], [4.01, 5.34, 13.13], [1.34, 5.34, 13.13], [10.69, 8.02, 14.08], [2.66, 6.69, 15.02], [2.66, 9.35, 15.03], [10.69, 5.34, 15.95], [1.32, 8.02, 16.98], [3.98, 8.01, 16.9], [2.67, 5.34, 17.74], [10.67, 9.48, 18.77], [0.02, 6.56, 18.77], [5.36, 2.67, 6.76], [8.02, 1.33, 7.48], [8.03, 4.02, 7.48], [5.35, 10.69, 8.42], [6.68, 2.67, 9.35], [9.36, 2.67, 9.35], [8.02, 10.69, 10.28], [5.35, 4.01, 11.23], [5.35, 1.33, 11.24], [8.02, 2.67, 12.18], [9.35, 0.0, 13.13], [6.68, 0.0, 13.13], [5.34, 2.67, 14.08], [8.02, 1.34, 15.01], [8.02, 4.02, 15.02], [5.34, 0.01, 15.94], [6.67, 2.68, 16.91], [9.36, 2.68, 16.9], [8.02, 0.01, 17.74], [5.3, 4.12, 18.74], [5.39, 1.22, 18.74], [5.36, 8.02, 6.76], [8.02, 6.67, 7.48], [8.03, 9.37, 7.48], [5.35, 5.34, 8.42], [6.68, 8.02, 9.35], [9.36, 8.02, 9.35], [8.02, 5.34, 10.28], [5.35, 9.36, 11.23], [5.35, 6.68, 11.24], [8.02, 8.02, 12.18], [9.35, 5.34, 13.13], [6.68, 5.34, 13.13], [5.34, 8.02, 14.06], [8.03, 6.68, 15.03], [8.03, 9.35, 15.02], [5.35, 5.33, 15.94], [6.71, 8.03, 16.9], [9.37, 8.02, 16.98], [8.03, 5.35, 17.85], [5.3, 9.36, 18.67], [5.39, 6.67, 18.67], [6.42, 0.54, 34.24], [3.21, 1.6, 34.24], [5.34, 2.67, 31.35], [4.28, 10.15, 31.92], [6.41, 0.53, 28.95], [3.21, 1.6, 28.95], [5.35, 2.67, 26.39], [4.28, 10.15, 26.39], [6.42, 0.39, 23.81], [3.15, 1.63, 23.95], [5.35, 2.67, 21.72], [4.13, 10.33, 21.01], [8.55, 6.95, 34.24], [5.34, 8.01, 34.24], [7.48, 9.08, 31.35], [6.42, 5.87, 31.92], [8.55, 6.94, 28.95], [5.35, 8.01, 28.95], [7.48, 9.08, 26.39], [6.41, 5.87, 26.39], [8.54, 7.0, 23.82], [5.35, 8.01, 23.61], [7.49, 8.94, 20.77], [6.56, 5.7, 21.01], [2.14, 9.09, 34.24], [9.62, 10.15, 34.24], [1.06, 0.53, 31.35], [10.69, 8.01, 31.92], [2.14, 9.08, 28.95], [9.62, 10.15, 28.95], [1.07, 0.53, 26.39], [10.69, 8.01, 26.39], [2.15, 9.02, 23.82], [9.49, 10.18, 23.8], [1.0, 0.54, 21.52], [10.69, 8.01, 21.26], [4.28, 4.81, 34.24], [1.07, 5.87, 34.24], [3.2, 6.94, 31.35], [2.14, 3.74, 31.92], [4.28, 4.81, 28.95], [1.07, 5.87, 28.95], [3.21, 6.94, 26.39], [2.14, 3.74, 26.39], [4.27, 4.94, 23.81], [1.21, 5.84, 23.8], [3.2, 7.08, 20.78], [2.66, 2.88, 19.68], [10.69, 2.67, 34.24], [7.48, 3.73, 34.24], [9.62, 4.81, 31.35], [8.55, 1.6, 31.92], [10.69, 2.67, 28.95], [7.48, 3.74, 28.95], [9.62, 4.81, 26.39], [8.55, 1.6, 26.39], [0.0, 2.67, 23.9], [7.54, 3.71, 23.95], [9.69, 4.79, 21.52], [8.03, 2.46, 19.69]], "largest_force_eV_per_A": 0.05}, "notes_on_the_results": {"warnings": ["The joined cell has rearranged, moving an atom of Pb in LaPb₃ by 1.9 Å, and another search could end elsewhere.", "The crystals have begun to react or mix, and the values include that. These atoms have lost at least half of their shortest bonds to their own crystal, and are bonded to the other: 2 Pb of LaPb₃ (from Pb to W)."]}, "run_times": ["structure search with the learned potential PET-MAD and D3 (144 atoms): 154 s on 16 vCPUs (Intel Xeon).", "r²SCAN+rVV10 relaxation of a slab in our DFT code, 7 runs (60 to 144 atoms): 49 to 923 s each on 16 vCPUs (AMD EPYC, Intel Xeon).", "r²SCAN+rVV10 single point of a slab in our DFT code, 3 runs (144 atoms): 285 to 593 s each on 60 vCPUs (AMD EPYC, Intel Xeon).", "r²SCAN+rVV10 single point of a slab in our DFT code, 4 runs (60 to 84 atoms): 50 to 244 s each on 16 vCPUs (AMD EPYC, Intel Xeon)."]}